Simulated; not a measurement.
{"material": "amorphous Si₇₉B₂₁ oxide", "family": "silicate glasses and oxynitrides", "design": {"base": "Si", "second": "B", "second_percent": 21, "third": null, "third_percent": 0, "fourth": null, "fourth_percent": 0, "nitrogen": 0}, "nominal_atomic_percent": {"B": 7.25, "O": 65.46, "Si": 27.29}, "method": "The learned potential PET-MAD-S 1.6 cooled 6 melts of about 100 atoms (starting temperature 4300 to 4500 K) at 120 K/ps, with its pressure corrected to DFT's, to 45% of their starting temperature, and then to 300 K in a few ps. r²SCAN+rVV10 then relaxed each glass's atoms and volume at 0 K. Springs kept the hot anions from pairing. So fast a quench leaves more disorder than a real glass has, and the composition may really crystallise or unmix. VASP then calculated the cells in r²SCAN+rVV10 at one k-point, without spin. A cell counts as relaxed if no force is over 0.15 eV/Å. A learned potential proposes how the ions follow a strain or a field, and directions in which it slides are pinned. That can leave one cell's modulus a fifth too high. The moduli are Voigt's averages, an upper bound. Neighbours are counted within 1.32 times the cation's usual distance to its three nearest anions, and their means are over the cations. The mean bond length averages each kind of bond's median. The formation energy is from the elements' crystals and molecules, whose runs had their own cutoff and k-meshes, with no correction. The electrons' responses are plain r²SCAN's. The spectrum is of independent electrons on a finer mesh, with the empty bands raised by HSE06's shift. Tauc's line is fitted where α is 30,000 to 200,000 per cm, and no gap is given where it ends well below the cells' lowest transitions. The index is at 633 nm, from ε∞ in a finite field, with that spectrum's dispersion.", "check_against_measurements": {"summary": "Against measurements on dense films and bulk glasses of oxides and oxynitrides, this method's mean error, and its root-mean-square error in a change, were: density 1% low and 5% (45 cases); Young's modulus 18% low and 21% (29 cases); index 1% high and 3% (34 cases); dielectric constant κ 3% low and 37% (76 cases); Tauc gap 13% low and 23% (31 cases, and 1 with no value). Over amorphous materials of all sorts, they were 1% high and 2% for 50 bond lengths, and 1% high and 13% for 53 coordination numbers. No formation energy or thermal conductivity was compared.", "properties": {"density": {"bar": "met", "least_change_taken_as_resolved": "12%"}, "Young's modulus": {"bar": "missed, with an error in a change of 21% (23% among films), against a bar of 11% and 64% for predicting no change", "least_change_taken_as_resolved": "26%"}, "refractive index": {"bar": "missed, with an error in a change of 4.1% among films, against a bar of 3.5% and 19% for predicting no change", "least_change_taken_as_resolved": "7%"}, "dielectric constant κ": {"bar": "missed, with an error in a change of 37% (45% among films), against a bar of 15% and 90% for predicting no change", "least_change_taken_as_resolved": "57%"}, "Tauc gap": {"bar": "missed, with an error in a change of 23%, against a bar of 9% and 39% for predicting no change", "least_change_taken_as_resolved": "26%"}, "mean bond length": {"bar": "missed, with an error in a change of 2.7% among films, against a bar of 2% and 22% for predicting no change", "least_change_taken_as_resolved": "4%"}, "mean coordination number": {"bar": "missed, with an error in a change of 13% (15% among films), against a bar of 10% and 69% for predicting no change", "least_change_taken_as_resolved": "17%"}}}, "caution": "Some of these results are doubtful; see the notes after them.", "density_g_per_cm3": {"mean": 2.194, "standard_error": 0.042, "cells": 6}, "youngs_modulus_gpa": {"mean": 52.673, "standard_error": 2.823, "cells": 6}, "refractive_index": {"mean": 1.465, "standard_error": 0.012, "cells": 4}, "static_dielectric_constant": {"mean": 3.696, "standard_error": 0.101, "cells": 4}, "tauc_gap_ev": {"mean": 8.288, "standard_error": 0.116, "cells": 4}, "mean_coordination": {"mean": 3.773, "standard_error": 0.011, "cells": 6}, "mean_bond_length_angstrom": {"mean": 1.578, "standard_error": 0.002, "cells": 6}, "formation_energy_ev_per_atom": {"mean": -2.877, "standard_error": 0.006, "cells": 6}, "reuss_lower_bound_on_youngs_modulus_gpa": 38.273, "neighbours": {"B": {"O": {"number": 2.932, "median_distance_angstrom": 1.368}}, "O": {"B": {"number": 0.329, "median_distance_angstrom": 1.368}, "Si": {"number": 1.663, "median_distance_angstrom": 1.62}}, "Si": {"O": {"number": 4.0, "median_distance_angstrom": 1.62}}}, "spectrum": {"note": "Near and below the gap it includes the defect states that so fast a quench leaves.", "photon_energy_ev": [7.3, 7.8, 8.3, 8.8, 9.3, 9.8, 10.3, 10.8, 11.3], "epsilon_2": [0.002, 0.009, 0.039, 0.11, 0.343, 0.811, 1.309, 1.434, 1.697]}, "notes_on_the_results": {"known_limit": "Over the 6 cells of amorphous Si₇₉B₂₁ oxide, 3 of the 44 B atoms have only two neighbours. The learned potential's fast quench often leaves such atoms, so boron's coordination here, and the properties that depend on it, needn't be a real glass's.", "remarks": ["HSE06's highest filled and lowest empty levels at Γ, which may be a defect's, lie 7.27, 7.35, 7.21, 7.28 eV apart in the cells. It puts the six levels on each side of the gap 1.14 eV further apart, on average, than r²SCAN does.", "Tauc's line is fitted to the cells' mean r²SCAN spectrum of independent electrons, raised by that much, where α is 30,000 to 200,000 cm⁻¹. α first reaches 10,000 cm⁻¹ at 8.35 eV and 100,000 cm⁻¹ at 9.40 eV.", "The cells' own indices are 1.443, 1.453, 1.472, 1.495, and those cells' mean density is 2.177 g/cm³."]}, "run_times": ["melt and quench on the learned potential PET-MAD-S 1.6 (with VASP's single points, to correct its pressure), 6 runs (96 to 104 atoms): 4,156 to 9,091 s each on 4 vCPUs (AMD EPYC, Intel Xeon).", "r²SCAN+rVV10 relaxation in VASP, 6 runs (96 to 104 atoms): 273 to 1,172 s each on 16 vCPUs (AMD EPYC, Intel Xeon).", "r²SCAN response to a field in VASP, 4 runs (96 to 101 atoms): 721 to 2,018 s each on 16 vCPUs (AMD EPYC, Intel Xeon).", "r²SCAN response to a field in VASP (again, by damped steps, as the Born charges had missed their sum rule), 3 runs (96 to 101 atoms): 879 to 1,903 s each on 16 vCPUs (AMD EPYC, Intel Xeon).", "r²SCAN+rVV10 force constants in VASP, 4 runs (96 to 101 atoms): 388 to 584 s each on 16 vCPUs (AMD EPYC, Intel Xeon).", "r²SCAN+rVV10 elastic constants in VASP, 6 runs (96 to 104 atoms): 499 to 1,132 s each on 16 vCPUs (AMD EPYC, Intel Xeon).", "HSE06 levels in VASP, 4 runs (96 to 101 atoms): 123 to 170 s each on 16 vCPUs (AMD EPYC, Intel Xeon).", "r²SCAN optical spectrum in VASP, 4 runs (96 to 101 atoms): 398 to 609 s each on 16 vCPUs (AMD EPYC)."]}